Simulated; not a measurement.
{"formula": "CsAmCdPo3", "space_group": "Cmcm", "property": "Bader charges", "method": {"name": "r²SCAN+rVV10, with Bader's analysis of the density", "program": "our DFT code", "known_error": "In our tests on over 100 crystals, our DFT code's and VASP's mean charges of an element differed by 0.01 e in the median, and by about 0.3 e at most, in perchlorates, where our DFT code's match a calculation with all the electrons."}, "notes": ["A Bader charge is not an oxidation state: in a salt it's usually smaller, and in an alloy it also counts how the atoms share the space.", "Our own script averages the atoms' charges, and gives any maximum of the density on a bond between two like atoms of a non-metal or metalloid to those atoms.", "Electrons between the atoms, as in an electride, count as an atom's unless the density has a maximum there.", "The values leave out spin–orbit coupling.", "The remaining notes are on the crystal's structure and ground state.", "Nearly all the compounds of Am and Po from which the hull is built are copies of like elements' compounds, so a missing competing phase is likelier than usual.", "A partly filled 5f shell has several states in r²SCAN, and a calculation can end in one that is up to 0.1 eV per atom above the lowest, with another gap and another ranking of the magnetic orders. In our tests, r²SCAN's volumes for metals with moments on americium ran from 4 to 15% too large. In our tests against measurement, r²SCAN bound trivalent americium too weakly, by about 0.8 eV for each Am atom, and tetravalent by 0.4. So it can make americium divalent where it really isn't.", "The ground state's moments on americium are the spins alone, without the orbital moments that spin–orbit coupling brings. In trivalent americium, the usual kind, the orbital moment cancels the spin, so americium may really have no moment.", "DFT can miss strong correlation in the 5f bands of americium, so the real states at the Fermi level may be quite different.", "r²SCAN+rVV10 can give a metal moments that are too large, or that the real one lacks, and can choose the wrong order."], "caution": "The crystal's structure or ground state is in some doubt; see the notes after the results.", "values": {"mean_charges_e": {"Cs": 0.76, "Am": 1.4, "Cd": 0.37, "Po": -0.84}, "mean_basin_volumes_Å3": {"Cs": 39.8, "Am": 24.1, "Cd": 24.3, "Po": 50.5}}, "structure": {"cell": {"a": 4.662, "b": 16.841, "c": 12.205}, "sites": [["Cs", "4c", 0, 0.2505, 0.25], ["Am", "4a", 0, 0, 0], ["Cd", "4c", 0, 0.541, 0.25], ["Po", "4c", 0, 0.9328, 0.25], ["Po", "8f", 0, 0.3698, 0.5471]], "relaxed_in": "r²SCAN+rVV10", "starting_structure": "a guess, made by putting other elements into another crystal's structure, with its cell estimated from like compounds, by learned potentials and a fit to DFT's volumes"}, "ground_state": {"method": "r²SCAN+rVV10", "program": "our DFT code", "energy_above_hull_meV_per_atom": 0, "magnetic_order": "antiferromagnetic", "kind_of_order_is_decided_in_this_method": false}, "notes_on_the_results": {"notes": ["The remaining notes are on the crystal's structure and ground state.", "The magnetic order is undecided, since the lowest states are too close to rank with confidence.", "Spin–orbit coupling takes the ground state's density of states at the Fermi level from 0.43 to 0.55 per eV per atom."]}, "run_times": {"this_property": ["Our DFT code, r²SCAN+rVV10 single point with Bader charges (24 atoms, 96 k-points, spin-polarised): 5.4 min on 16 vCPUs (Intel Xeon)."]}}